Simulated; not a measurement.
{"title": "V dissolved in TiB₂", "series": ["Guests in TiB₂, between the sites", "Guests in TiB₂, on the Ti site", "V in conducting borides, oxides and phosphides, between the sites", "V in conducting borides, oxides and phosphides, on a metal's site"], "method": "Plane-wave PAW DFT in our DFT code, in a neutral periodic cell of the ideal crystal, of fixed size, at 0 K, with no zero-point energy or spin–orbit coupling. The learned potential PET-OMat-S 1.0 proposed starting structures, and gives none of the values. r²SCAN relaxed them with quicker settings: a 2×2×2 k-mesh, a smearing of 0.2 eV, coarser grids, larger cores for a host's late metals, and plane waves that fade out around 390 eV. r²SCAN's energies are single points at those structures, on a 6×6×5 mesh (interpolated from a coarser one) with that cutoff at 390 eV and a search for lower electronic and magnetic states, and are extrapolated from a smearing of 0.1 eV to none. PBEsol, RPBE and optB86b-vdW gave single points on the coarse mesh, with spin only where r²SCAN has moments and with those structures stretched to each one's own lattice, and take r²SCAN's correction for the mesh.", "definitions": "A solution energy is that of putting one guest atom in the crystal, and is positive where that costs energy. The guest comes from body-centred cubic V. A removed host atom goes to a reservoir at either of two limits. Each is where the host meets that pure element (hexagonal close-packed Ti; α-rhombohedral B) or, if that comes first, where the other element's vacancies cost nothing. Each method has its own limits, which are named as in r²SCAN. These are outer bounds, which ignore antisites, the host's other compounds and any that the guest would form. A relaxation volume is by how much the defect would swell the crystal at a fixed shape (which the bulk modulus also assumes), from the cell's pressure. The strain energy is roughly what that swelling would take off the solution energy, and hasn't been taken off. A route's highest saddle includes the making of any vacancy, and so is its activation energy in equilibrium, along its easiest direction. Routes and sites that aren't listed aren't compared, and may be lower.", "known_errors": "These solution energies haven't been checked against measurements. Interstitials' barriers in compounds haven't been checked against measurements. In compounds, activation energies were on average 51% off the measured ones, and 9 of 10 were too high. That misses our mark for the values. In tests, a final mesh 1.6 times as dense moved 9 solution energies by 0.03 eV on average (0.9% of their size, and 0.06 eV at most). Cells of twice the size moved 15 solution energies by 0.05 eV on average (1.4% of their size, and 0.19 eV at most). VASP in our DFT code's place moved 9 solution energies by 0.01 eV on average (0.3% of their size, and 0.03 eV at most).", "doubts": ["Some of these results are doubtful; see the notes after them."], "host": {"name": "TiB₂", "structure": "AlB₂ type", "space_group": "P6/mmm (191)", "r²SCAN lattice constants, Å": [3.025, 3.025, 3.222], "r²SCAN bulk modulus, GPa": 263, "supercell": "192 sites, at least 12.1 Å from their images", "formation energy, eV per atom": {"r²SCAN": -1.12, "PBEsol": -1.13, "RPBE": -1.04, "optB86b-vdW": -1.1}, "r²SCAN mean Bader charges, e": {"Ti": 1.54, "B": -0.77}, "r²SCAN chemical potentials, in eV from the pure elements'": {"Ti-rich": {"Ti": 0.0, "B": -1.68}, "B-rich": {"Ti": -3.36, "B": 0.0}}}, "sites": {"on the Ti site": {"solution energy, eV": {"against pure Ti": {"r²SCAN": 1.1, "PBEsol": 1.02, "RPBE": 0.97, "optB86b-vdW": 1.05}, "Ti-rich": {"r²SCAN": 1.1, "PBEsol": 1.02, "RPBE": 0.97, "optB86b-vdW": 1.05}, "B-rich": {"r²SCAN": -2.26, "PBEsol": -2.36, "RPBE": -2.13, "optB86b-vdW": -2.24}}, "agreement": "r²SCAN, PBEsol, RPBE and optB86b-vdW put its value against pure Ti from 0.97 to 1.10 eV, a spread of 12% of r²SCAN's value.", "in r²SCAN": {"guest's nearest atoms' distances, Å": {"B": [2.36, 2.36, 2.36, 2.36, 2.36, 2.36, 2.36, 2.36, 2.36, 2.36, 2.36, 2.36], "Ti": [3.02, 3.02, 3.02, 3.02, 3.02, 3.02]}, "guest's Bader charge, e": 1.31, "guest's Bader volume, Å³": 8.7, "guest's moment, μB": 0.0, "relaxation volume, Å³": -2.2, "those distances in the perfect crystal, Å": {"B": [2.38, 2.38, 2.38, 2.38, 2.38, 2.38, 2.38, 2.38, 2.38, 2.38, 2.38, 2.38], "Ti": [3.02, 3.02, 3.02, 3.02, 3.02, 3.02]}, "guest's distance from the site, Å": 0.0, "largest move of a host atom, Å": 0.01, "strain energy of the fixed cell, eV": 0.0, "atoms around the guest (x y z from it, Å)": "B 0.00 1.74 1.60; B 1.51 0.87 1.60; B 0.00 -1.74 1.60; B -1.51 0.87 1.60; B 1.51 -0.87 1.60; B -1.51 -0.87 1.60; B 0.00 -1.74 -1.60; B 0.00 1.74 -1.60; B 1.51 0.87 -1.60; B -1.51 0.87 -1.60; B 1.51 -0.87 -1.60; B -1.51 -0.87 -1.60; Ti 3.02 0.00 0.00; Ti -3.02 0.00 0.00; Ti 1.51 -2.62 0.00; Ti -1.51 2.62 0.00; Ti -1.51 -2.62 0.00; Ti 1.51 2.62 0.00; Ti 0.00 0.00 3.21; Ti 0.00 0.00 -3.21"}}, "added, as an interstitial": {"solution energy, eV": {"r²SCAN": 9.94, "PBEsol": 9.78, "RPBE": 9.71, "optB86b-vdW": 9.61}, "agreement": "r²SCAN, PBEsol, RPBE and optB86b-vdW put it from 9.61 to 9.94 eV, a spread of 3% of r²SCAN's value.", "in r²SCAN": {"form": "The guest lies off the sites, 1.0 Å from the nearest. Empty or shared site: Ti (1.0 Å from the guest). An atom of Ti lies off the sites, 1.76 Å from the guest.", "guest's nearest atoms' distances, Å": {"Ti": [1.76], "B": [2.02, 2.02, 2.25, 2.25, 2.25, 2.25]}, "guest's Bader charge, e": 0.52, "guest's Bader volume, Å³": 8.7, "guest's moment, μB": 0.0, "relaxation volume, Å³": 18.4, "atoms around the guest (x y z from it, Å)": "Ti 1.53 0.88 0.00; B -0.73 -0.43 1.83; B -0.73 -0.43 -1.83; B -0.66 1.35 1.67; B -0.66 1.35 -1.67; B 0.84 -1.25 1.67; B 0.84 -1.25 -1.67; Ti -2.30 0.48 0.00; Ti -0.73 -2.24 0.00; B 0.89 2.27 1.70; B 0.89 2.27 -1.70; B 2.42 -0.37 1.70; B 2.42 -0.37 -1.70; B -2.21 -1.28 1.67; B -2.21 -1.28 -1.67; Ti -0.62 3.06 0.00; Ti 2.34 -2.07 0.00; B 2.46 1.42 1.80; B 2.46 1.42 -1.80; Ti 0.87 0.50 3.26; Ti 0.87 0.50 -3.26", "strain energy of the fixed cell, eV": 0.17}}}, "compared": {"Ti-rich": {"lowest of these sites": {"r²SCAN": "Ti site", "PBEsol": "Ti site", "RPBE": "Ti site", "optB86b-vdW": "Ti site"}, "each route's highest saddle over the guest on its lowest site, eV": {"as an interstitial": {"r²SCAN": 9.64, "PBEsol": 9.59, "RPBE": 9.44, "optB86b-vdW": 9.35}, "by Ti vacancies": {"r²SCAN": 10.93, "PBEsol": 11.72, "RPBE": 10.55, "optB86b-vdW": 11.12}}, "lowest of these routes": {"r²SCAN": "as an interstitial", "PBEsol": "as an interstitial", "RPBE": "as an interstitial", "optB86b-vdW": "as an interstitial"}}, "B-rich": {"lowest of these sites": {"r²SCAN": "Ti site", "PBEsol": "Ti site", "RPBE": "Ti site", "optB86b-vdW": "Ti site"}, "each route's highest saddle over the guest on its lowest site, eV": {"as an interstitial": {"r²SCAN": 13.01, "PBEsol": 12.98, "RPBE": 12.55, "optB86b-vdW": 12.64}, "by Ti vacancies": {"r²SCAN": 7.57, "PBEsol": 8.33, "RPBE": 7.45, "optB86b-vdW": 7.83}}, "lowest of these routes": {"r²SCAN": "by Ti vacancies", "PBEsol": "by Ti vacancies", "RPBE": "by Ti vacancies", "optB86b-vdW": "by Ti vacancies"}}}, "notes_on_the_results": {"doubts": ["The route as an interstitial has doubts, which its own record lists.", "The route by Ti vacancies has doubts, which its own record lists."]}, "run_times": ["r²SCAN relaxation of the perfect supercell, in our DFT code (192 atoms): 76 s on 16 vCPUs (AMD EPYC).", "r²SCAN single points at the full cutoff, on the fine mesh with a search for lower electronic states, and on the coarse mesh, in our DFT code (192 atoms): 831 s on 16 vCPUs (Intel Xeon).", "single points in PBEsol, RPBE, optB86b-vdW, in our DFT code (192 atoms): 170 s on 8 vCPUs (AMD EPYC).", "relaxations of a reference crystal or molecule in each functional, in our DFT code, 8 runs (1 to 36 atoms): 5 to 49 s each on 8 vCPUs (AMD EPYC).", "a search for single sites' forms with the learned potential PET-OMat-S 1.0, which only proposes structures (192 atoms): 102 s on 4 vCPUs (AMD EPYC).", "r²SCAN relaxations of one site, in our DFT code (192 atoms): 382 s on 8 vCPUs (AMD EPYC 9755).", "r²SCAN single points at the full cutoff, on the fine mesh with a search for lower electronic states, and on the coarse mesh, in our DFT code, 5 runs (192 to 193 atoms): 30 to 66 s each on one H100.", "single points in PBEsol, RPBE, optB86b-vdW, in our DFT code, 2 runs (192 to 193 atoms): 10 to 70 s each on one H100.", "a search for forms and paths with the learned potential PET-OMat-S 1.0, which only proposes structures (193 atoms): 2,291 s on 8 vCPUs (Intel Xeon).", "a stretch of the search for the lowest path, which is many r²SCAN relaxations and elastic bands, in our DFT code (193 atoms): 1,117 s on one H100."]}